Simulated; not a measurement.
{"formula": "Sr2HfIrO6", "space_group": "Fm-3m", "property": "magnetic ground state among collinear orders", "method": {"name": "r²SCAN", "program": "Our DFT code, and our DFT code for spin–orbit coupling, in r²SCAN's locally collinear form", "known_error": "On oxides and halides that come out as metals without a U in our tests, it told rightly whether a magnet has a net moment or is an antiferromagnet in 25 of 44, and gave moments to 32 of 38 that have no magnetic order. Its competing phases and elements may have used any of our builds. Put on one zero, their energies agreed within 0.13 meV per atom in nine of ten, but about one magnetic run in fifty ended in another state."}, "notes": ["The moments are spins alone, and a site's is that within a sphere whose radius is about 0.4 of its atom's shortest bond. That holds only a third to three quarters of a 4d or 5d ion's spin.", "The values with spin–orbit coupling rest on a further run, with no atom moved and the spins started along c. All the others leave it out.", "Without a U, r²SCAN can turn an insulating oxide or halide with moments into a metal.", "The magnetic orders were compared without spin–orbit coupling, which is strong on Ir, and can change which is lowest.", "r²SCAN can give a metal moments that are too large, or that the real one lacks, and can choose the wrong order."], "caution": "Some of these results are doubtful; see the notes after them.", "structure": {"cell": {"a": 8.049}, "sites": [["Sr", "8c", 0.25, 0.25, 0.25], ["Hf", "4a", 0, 0, 0], ["Ir", "4b", 0.5, 0.5, 0.5], ["O", "24e", 0.2536, 0, 0]], "relaxed_in": "r²SCAN", "starting_structure": "a calculated one from the Alexandria database"}, "values": {"magnetic_order": "ferromagnetic", "kind_of_order_is_decided_in_this_method": true, "net_moment_μB_per_formula_unit": 1.0, "magnetisation_T": 0.089, "site_moments_μB": {"Ir": 0.45, "O": 0.06}, "spin_polarisation_at_fermi_level_percent": -98, "whole_band_gap_of_the_insulating_spin_eV": 2.94, "with_spin_orbit": {"sizes_of_spin_moments_μB": {"Ir": 0.24}, "net_spin_moment_μB_per_formula_unit": 0.53}, "without_it_on_the_same_k_points": {"sizes_of_spin_moments_μB": {"Ir": 0.46}, "net_spin_moment_μB_per_formula_unit": 1.0}, "list_of_orders": [{"order": "parallel spins", "energy_meV_per_magnetic_atom": 0}, {"order": "spins opposed in 1/4 of the Ir–Ir pairs at 5.69 Å", "energy_meV_per_magnetic_atom": 16.4}, {"order": "spins opposed in half of the Ir–Ir pairs at 5.69 Å (0.3 μB on Ir)", "energy_meV_per_magnetic_atom": 29}, {"order": "spins opposed in 2/3 of the Ir–Ir pairs at 5.69 Å (0.2 μB on Ir)", "energy_meV_per_magnetic_atom": 36}]}, "ground_state": {"method": "r²SCAN", "program": "Our DFT code, and our DFT code for spin–orbit coupling, in r²SCAN's locally collinear form", "energy_above_hull_meV_per_atom": 14}, "repeats": [{"of": "relaxation and ground state", "report": ["VASP relaxed Sr₂HfIrO₆ again in r²SCAN, from our DFT code's structure but with its own starting spins, with VASP's own PAW files and energies of the elements. Our DFT code's values are in brackets.", "It has space group Fm-3m, with a = 8.049 Å (8.049 Å), and no atom shifted by more than 0.001 Å within the cell.", "Formation energy: −2.752 eV per atom (−2.735).", "Volume: 13.04 Å³ per atom (13.03).", "Gap: 0.00 eV (0.00).", "Net moment: 1.00 μB per formula unit (1.00).", "Largest site moment: 0.46 μB (0.45).", "Magnetism: ferromagnetic, with a net moment of 1.00 μB per formula unit (μ₀M = 0.089 T). The moments within atomic spheres, whose radii are about 0.4 of each atom's shortest bond and so grow with it, are Ir 0.46, O 0.06 μB.", "This is the lowest state found from 15 collinear starts. On the structure relaxed from parallel spins, rougher runs with fewer k-points give the states these energies in meV per Ir, by the share of Ir–Ir pairs that are opposed: parallel, 0; 1/4 at 5.69 Å, +17.6; half at 5.69 Å (0.3 μB on Ir), +30; 2/3 at 5.69 Å (0.2 μB on Ir), +37. With the full k-points, and relaxed only where that promised a gain, the best other state of short period (half at 5.69 Å) lies 23 meV per Ir higher. An order that turns over less often, as with two layers up and two down, or unevenly, as with one spin in four, lies closer to parallel spins, at +19.8 meV per Ir with the full k-points, but isn't counted as the best other state. The list leaves out the state without moments, which lies at +39.", "The Ir ions lie on a symmetry axis with their d level partly filled. Uniform strains that split it led to no clearly lower state, but no run started from a Jahn–Teller distortion that alternates from ion to ion. So r²SCAN could have missed a gap that needs such a distortion, or an order of the orbitals or charges."], "run_times": {"this_calculation": ["VASP, r²SCAN single point, 19 runs: from 54 s (10 atoms, 6×6×6 k-mesh, light settings) to 11 min (20 atoms, 108 k-points, spin-polarised, light settings) on 4 vCPUs, summing to 79 min.", "VASP, r²SCAN single point, 3 runs (spin-polarised): from 11 min (40 atoms, 64 k-points, light settings) to 27 min (40 atoms, 128 k-points) on 16 vCPUs, summing to 48 min.", "The learned potential PET-OMat, finite-difference Hessian to precondition DFT's relaxation, 3 runs (10 atoms): 8 to 11 s each on 4 vCPUs (Intel Xeon), summing to 28 s.", "VASP, r²SCAN relaxation, 3 runs (10 atoms, spin-polarised): from 3.2 min (6×6×6 k-mesh, 2 steps) to 7.4 min (144 k-points, 4 steps) on 16 vCPUs (AMD EPYC), summing to 15 min.", "VASP, r²SCAN single point with band energies (10 atoms, 8×8×8 k-mesh, bands at 59 k-points, spin-polarised): 3.0 min on 16 vCPUs (AMD EPYC).", "Together these used 23 vCPU-hours."]}}], "notes_on_the_results": {"notes": ["By their coarse meshes of k-points, the list's energies can be several meV off.", "The polarisation is averaged over about 0.1 eV, and is negative since it favours the minority spin.", "This is the lowest state found from 15 collinear starts. The list's distances and energies, per Ir, are from rougher runs with fewer k-points, on the structure relaxed from parallel spins. With the full k-points, and relaxed only where that promised a gain, the best other state of short period (spins opposed in half of the pairs at 5.69 Å) lies 24 meV per Ir higher. An order that turns over less often, as with two layers up and two down, or unevenly, as with one spin in four, lies closer to parallel spins, at +16.6 meV per Ir with the full k-points, but isn't counted as the best other state. The list leaves out the state without moments, which lies at +39.", "The Ir ions lie on a symmetry axis and, by a rough count from the net moment, may have their d level partly filled. Uniform strains that split it led to no clearly lower state, but no run started from a Jahn–Teller distortion that alternates from ion to ion. So r²SCAN could have missed a gap that needs such a distortion, or an order of the orbitals or charges.", "It is a half-metal, with its gap in the majority spin.", "Spin–orbit coupling takes the ground state's density of states at the Fermi level from 0.31 to 0.23 per eV per atom.", "The run with the coupling was started afresh, and also from larger moments. The starts ended within 0.1 meV per atom of each other, and the first is given.", "With spin–orbit coupling, Ir's spin density can point many ways within each atom, and r²SCAN has no unique form for that. The run with it takes the locally collinear form, which follows the spin's direction at each point. The gap and Ir's spin can depend strongly on that choice, and on the code. The projected form, which is our DFT code's default and takes only the spin along one axis, tends to give narrower gaps, and the multicollinear form wider ones. None is known to be the most accurate.", "The integral of the spin density's size, whatever its direction, is 0.77 μB per formula unit with the coupling and 1.10 without it."]}}